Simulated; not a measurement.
{"formula": "AgCoO2", "space_group": "R-3m", "property": "refractive index and optical absorption", "method": {"name": "r²SCAN+U by independent particles, moved to HSE06's gap, without excitons, local fields, phonons or spin–orbit coupling", "program": "dft"}, "notes": ["The onsets share the error of HSE06's gap. In our tests on eight compounds of Cr, Fe, Co or Ni without moments, HSE06's gap was always wider than the measured one, by 0.5 to 2.3 eV, about as much as it lay above plain r²SCAN's.", "Coordinates of k are in the reciprocal axes of the conventional cell.", "The remaining notes are on the crystal's structure and ground state.", "r²SCAN+U puts Cu's and Ag's filled d levels too high, so such a compound's gap is typically 0.8 to 1.5 eV too narrow, and can close."], "caution": "Some of these results are doubtful; see the notes after them.", "structure": {"cell": {"a": 2.867, "c": 18.382}, "sites": [["Ag", "3a", 0, 0, 0], ["Co", "3b", 0, 0, 0.5], ["O", "6c", 0, 0, 0.1144]], "relaxed_in": "r²SCAN+U (U = 2.3 eV on Co)", "starting_structure": "a calculated one from the Alexandria database"}, "values": {"refractive_index_at_long_wavelengths": 2.67, "electronic_permittivity": 7.13, "refractive_index_at_589_nm": 2.86, "refractive_index_at_589_nm_by_polarisation": {"across c": 2.91, "along c": 2.76}, "birefringence_at_long_wavelengths": 0.127, "birefringence_at_589_nm": 0.15, "abbe_number": 11, "onset_of_direct_absorption_at_1_per_μm_eV": 3.53, "onset_above_band_gap_eV": 0.79, "onset_of_direct_absorption_at_10_per_μm_eV": 3.64, "direct_absorption_at_589_nm_per_μm": 0, "efficiency_of_an_ideal_solar_cell_0.5_μm_thick_by_direct_absorption_percent": 0.8}, "ground_state": {"method": "r²SCAN+U", "program": "dft", "energy_above_hull_meV_per_atom": 0, "magnetic_order": "none"}, "notes_on_the_results": {"notes": ["The shift to HSE06's gap, of 1.14 eV, is probably set by d or f levels. It would then be false for the other transitions, and this spectrum far from the real one.", "Every transition is moved up by 1.14 eV, which makes the least direct gap 3.53 eV, as in HSE06. The band gap in HSE06 is 2.74 eV, and without phonons nothing is absorbed between the two.", "The transition across r²SCAN+U's least direct gap, at a point near k = (0, 0.28, 0.97), is weak: its Kane energy 2|p|²/m is 0.79 eV, as a mean over polarisations (0.18 across c and 2.0 along c). The first transition at that point whose mean Kane energy is 1 eV or more lies 1.20 eV higher.", "The polarisations' onsets lie close together: their spread, from where one reaches 1 per μm to where all do, is 0.03 eV.", "Up to 11 eV, the mean ε₂, smoothed by 0.1 eV, has peaks of 14 at 4.2 eV, 11 at 5.9 eV and 9.7 at 6.6 eV.", "Sunlight (AM1.5G) offers 3.6 mA/cm² above the band gap of 2.74 eV, of which a film 500 nm thick on a mirror, with no reflection at its front, absorbs 0.4 by direct transitions. With only the radiative loss of a perfect absorber with that gap, a film's efficiency would be 0.8%. With so indirect a gap a real film also absorbs with a phonon's help, as silicon does, and could be far more efficient.", "If this gap lies between the filled and the empty d levels of Co, HSE06 may overstate it, since in pyrite it sets such levels over 1 eV farther apart than GW does (Zhang and Jiang, 2021, Front. Chem. 9, 747972). The onsets would then be too high, and the index too low."], "on_the_method": {"known_error": "In our test on pyrite, in which so large a shift was set by d levels, this method put the edge of absorption over 1 eV too high."}}, "run_times": {"this_property": ["HSE06 single point with band energies (4 atoms, 256 k-points, bands at 4 k-points): 10 s on 16 vCPUs (AMD EPYC).", "r²SCAN+U single point with independent-particle optics (4 atoms, 1,024 k-points, 41 bands, k·p interpolation between the k-points): 25 s on 4 vCPUs (AMD EPYC).", "r²SCAN+U single point with independent-particle optics (4 atoms, 1,024 k-points, 1 k-point for the optics, 12 empty bands): 9 s on 4 vCPUs (AMD EPYC).", "Together these used 4.9 vCPU-minutes."]}}